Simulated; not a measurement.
{"formula": "LiZnP", "space_group": "F-43m", "property": "relaxed structure and ground state", "method": {"name": "r²SCAN+rVV10", "program": "dft", "in_general": "The crystal is relaxed with density functional theory in a plane-wave PAW code, using r²SCAN+rVV10, with spin. That is r²SCAN, a meta-GGA functional, with the nonlocal rVV10 term for dispersion forces. DFT starts from a learned potential's guess (PET-MAD or PET-OMat) where that lies near the starting structure, and from the starting structure too where the guess goes far. A few collinear magnetic orders are tried wherever a moment survives, and the relaxation keeps the starting symmetry unless such an order lowers it. All this is at 0 K, for perfectly ordered crystals, without zero-point energy, spin–orbit coupling or a Hubbard U."}, "values": {"volume_Å3_per_atom": 15.32, "density_g_per_cm3": 3.73, "formation_energy_eV_per_atom": -0.643, "cohesive_energy_eV_per_atom": 2.93, "band_gap_eV": 1.52, "least_direct_gap_eV": 2.19, "magnetic_order": "none"}, "structure": {"cell": {"a": 5.687}, "sites": [["Li", "4a", 0, 0, 0], ["Zn", "4b", 0.5, 0.5, 0.5], ["P", "4c", 0.25, 0.25, 0.25]], "relaxed_in": "r²SCAN+rVV10", "starting_structure": "a measured one from the Crystallography Open Database", "before_relaxation": {"space_group": "F-43m", "cell": {"a": 5.779}, "sites": [["Li", "4a", 0, 0, 0], ["Zn", "4b", 0.5, 0.5, 0.5], ["P", "4c", 0.25, 0.25, 0.25]]}}, "measured": ["Measured at an unlisted temperature: a = 5.779 Å (Monatshefte für Chemie 80, 734, 1949; COD 1538772). The relaxed volume is 4.7% smaller."], "notes_on_the_results": {"notes": ["Relaxed LiZnP: space group F-43m, 3 atoms in the primitive cell, 15.32 Å³ per atom, 3.73 g/cm³", "Neighbours: Li has 4 P at 2.46 Å and 6 Zn at 2.84 Å [LiP₄ tetrahedron]. Zn has 4 P at 2.46 Å and 6 Li at 2.84 Å [ZnP₄ tetrahedron]. P has 4 Li at 2.46 Å and 4 Zn at 2.46 Å [PLi₄Zn₄ cube].", "Formation energy: −0.643 eV per atom, from bcc Li (space group Im-3m), hcp Zn (space group P6_3/mmc) and black P (space group Cmce; measured enthalpies start from red P or else from white P, which lies higher).", "Magnetism: no moments survive from a start with parallel spins.", "Band gap (r²SCAN+rVV10): 1.52 eV, indirect, from Γ to X. The least direct gap is 2.19 eV, at Γ."]}, "run_times": {"this_calculation": ["r²SCAN+rVV10 single point, 2 runs (3 atoms): 3 s (9×9×9 k-mesh) and 4 s (6×6×6 k-mesh, spin-polarised) on 4 vCPUs (AMD EPYC).", "r²SCAN+rVV10 relaxation (3 atoms, 6×6×6 k-mesh, 4 steps): 4 s on 4 vCPUs (AMD EPYC).", "r²SCAN+rVV10 single point with band energies, 2 runs (3 atoms, 6×6×6 k-mesh): 3 s (bands at 52 k-points) and 3 s (bands at 5 k-points) on 4 vCPUs (AMD EPYC).", "Together these used 68 vCPU-seconds."]}}